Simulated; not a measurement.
{"formula": "GeO2", "space_group": "P3_121", "property": "relaxed structure and ground state", "method": {"name": "r²SCAN", "program": "dft", "in_general": "The crystal is relaxed with density functional theory in a plane-wave PAW code, using r²SCAN, a meta-GGA functional, with spin. DFT starts from a learned potential's guess (PET-MAD or PET-OMat) where that lies near the starting structure, and from the starting structure too where the guess goes far. A few collinear magnetic orders are tried wherever a moment survives, and the relaxation keeps the starting symmetry unless such an order lowers it. All this is at 0 K, for perfectly ordered crystals, without zero-point energy, spin–orbit coupling, a Hubbard U or long-range dispersion forces."}, "structure": {"cell": {"a": 4.988, "c": 5.676}, "sites": [["Ge", "3a", 0.4511, 0, "1/3"], ["O", "6c", 0.093, 0.6969, 0.4233]], "relaxed_in": "r²SCAN", "starting_structure": "a measured one from the Crystallography Open Database", "before_relaxation": {"space_group": "P3_121", "cell": {"a": 4.989, "c": 5.653}, "sites": [["Ge", "3a", 0.4512, 0, "1/3"], ["O", "6c", 0.0952, 0.6978, 0.4238]]}}, "values": {"volume_Å3_per_atom": 13.59, "density_g_per_cm3": 4.26, "formation_energy_eV_per_atom": -1.76, "cohesive_energy_eV_per_atom": 4.95, "band_gap_eV": 4.22, "least_direct_gap_eV": 4.28, "magnetic_order": "none"}, "measured": ["Measured at 298 K: a = 4.989 Å and c = 5.653 Å (Lignie et al., Journal of Applied Crystallography, 2012; COD 2300365). The relaxed volume is 0.4% larger. In the measured cell, the relaxed fractional coordinates put every atom within 0.01 Å of its measured place."], "notes_on_the_results": {"notes": ["Relaxed GeO₂: space group P3_121, 9 atoms in the primitive cell, 13.59 Å³ per atom, 4.26 g/cm³", "Neighbours: Ge has 4 O (2 at 1.74 and 2 at 1.75 Å) [GeO₄ tetrahedron, angles 106 to 113°]. O has 2 Ge at 1.74 and 1.75 Å (130° apart). The shortest Ge–Ge distance is 3.16 Å.", "Formation energy: −1.760 eV per atom, from Ge (space group Fd-3m) and O₂ molecules.", "Magnetism: no moments survive from a start with parallel spins.", "Band gap (r²SCAN): 4.22 eV, indirect, from K to Γ. The least direct gap is 4.28 eV, at Γ."]}, "run_times": {"this_calculation": ["r²SCAN single point, 2 runs (9 atoms): 9 s (100 k-points, spin-polarised) and 33 s (448 k-points) on 4 vCPUs.", "r²SCAN relaxation (9 atoms, 100 k-points, 6 steps): 11 s on 4 vCPUs (Intel Xeon Platinum 8375C).", "r²SCAN single point with band energies, 2 runs (9 atoms, 100 k-points): 4 s (bands at 18 k-points) and 7 s (bands at 75 k-points) on 4 vCPUs (AMD EPYC).", "Together these used 4.3 vCPU-minutes."]}}